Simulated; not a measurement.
{"formula": "SbNSe", "space_group": "P2_1/c", "property": "band gap", "method": {"name": "HSE06, without phonons or spin–orbit coupling, but for the values that name the coupling", "program": "dft", "known_error": "In our tests on 150 semiconductors to which it gave 1 to 4 eV, HSE06 missed the measured gap by 0.3 eV on average, and was up to about 1 eV too narrow in ionic ones."}, "notes": ["HSE06's band edges were sought on its k-mesh, at points where the ground state's bands lie at or near their edges, and where its own levels pointed to a narrower gap. So a place that symmetry doesn't fix is usually taken from those bands, and is only rough.", "The change that spin–orbit coupling makes to the gap is from HSE06 made self-consistent with it.", "In our tests on 16 gaps under 4 eV, HSE06 with the coupling was 0.2 eV narrower than measured on average, and it can be 1 eV narrower in an ionic crystal.", "Coordinates of k are in the reciprocal axes of the conventional cell."], "values": {"band_gap_eV": 1.82, "gap_type": "indirect", "valence_top_at": "zone-boundary point k = (0.5, 0.5, −0.5)", "conduction_bottom_at": "zone-boundary point k = (0.5, 0, 0)", "least_direct_gap_eV": 2.13, "least_direct_gap_at": "near k = (0, 0.25, 0)", "band_gap_with_spin_orbit_eV": 1.69, "least_direct_gap_with_spin_orbit_eV": 2.1}, "structure": {"cell": {"a": 8.818, "b": 5.057, "c": 8.945, "beta": 93.72}, "sites": [["Sb", "4e", 0.0904, 0.1725, 0.1017], ["N", "4e", 0.4762, -0.0183, 0.054], ["Se", "4e", 0.1656, 0.6867, 0.8058]], "relaxed_in": "r²SCAN+rVV10", "starting_structure": "a calculated one from the Alexandria database"}, "ground_state": {"method": "r²SCAN+rVV10", "program": "dft", "energy_above_hull_meV_per_atom": 95, "band_gap_eV": 1.41, "band_gap_with_spin_orbit_eV": 1.3, "magnetic_order": "none"}, "run_times": {"this_property": ["HSE06 single point with band energies (12 atoms, 48 k-points, bands at 5 k-points): 24 s on 32 vCPUs (AMD EPYC).", "HSE06 single point with band energies (12 atoms, 12 k-points, bands at 3 k-points): 11 s on 16 vCPUs (AMD EPYC).", "HSE06+SOC single point with band energies (12 atoms, 12 k-points, bands at 3 k-points): 49 s on 32 vCPUs (AMD EPYC).", "Together these used 42 vCPU-minutes."]}}